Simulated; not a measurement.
{"formula": "BaSc2Sb2O", "space_group": "P4/mmm", "property": "band gap", "method": {"name": "HSE06, without phonons or spin–orbit coupling, but for the values that name the coupling", "program": "dft", "known_error": "In our tests HSE06 closed several narrow gaps, of up to 0.3 eV, and an optical one of 0.75 eV. A zero can also be false where the real crystal has a lower symmetry."}, "notes": ["The calculation keeps the crystal's symmetry, so it could miss a gap that needs orbitals or charges to order, or atoms to pair."], "structure": {"cell": {"a": 4.361, "c": 7.816}, "sites": [["Ba", "1a", 0, 0, 0], ["Sc", "2e", 0, 0.5, 0.5], ["Sb", "2h", 0.5, 0.5, 0.2415], ["O", "1b", 0, 0, 0.5]], "relaxed_in": "r²SCAN+rVV10", "starting_structure": "a calculated one from the Alexandria database"}, "values": {"band_gap_eV": 0.0, "band_gap_with_spin_orbit_eV": 0.0}, "ground_state": {"method": "r²SCAN+rVV10", "program": "dft", "energy_above_hull_meV_per_atom": 20, "band_gap_eV": 0.0, "band_gap_with_spin_orbit_eV": 0.0, "magnetic_order": "none"}, "notes_on_the_results": {"notes": ["The valence and conduction bands overlap, by at least 0.35 eV.", "When HSE06 is made self-consistent with spin–orbit coupling, any gap is still under 0.05 eV."]}, "run_times": {"this_property": ["HSE06 single point with band energies (6 atoms, 108 k-points, bands at 8 k-points): 20 s on 16 vCPUs (AMD EPYC).", "HSE06+SOC single point with band energies (6 atoms, 108 k-points, bands at 3 k-points): 82 s on 16 vCPUs (AMD EPYC).", "Together these used 27 vCPU-minutes."]}}